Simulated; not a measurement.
{"material": "amorphous SiO₂/largely crystalline HfO₂ with an oxide layer of 75% Tb and 25% Pr", "family": "dipole layers between amorphous silica and largely crystalline hafnia", "design": {"dopant": "Pr", "codopant": "Tb", "share": 75}, "added_cations_1e14_per_cm2": {"Pr": 1.81, "Tb": 5.44}, "method": "Learned potentials made this structure. NEP89 quenched the two films, and PET-MAD relaxed them, and then, with every mass set to 25 u, melted the middle of the stack at 5000 K, held it at 3200 K for 4.5 ps, cooled it to 1400 K in 9 ps and then to 100 K, and relaxed it. r²SCAN in our DFT code at 500 eV (PAW, Γ point, dipole correction) then relaxed it for up to 12 steps, towards 0.12 eV/Å. Atoms tagged 0 stayed where the potentials put them, and those tagged 2 moved as one body. The undoped stacks' and crystalline oxides' values were calculated beforehand in our DFT code, with the same PAW files. A threshold shift is the vacuum step of a blank, which is the same stack with a layer of HfO₂, less this stack's. The learned potential is poor for open 4f shells, so it melted La in place of Pr, and only the DFT relaxation tells the two apart. There Pr is trivalent, with its 4f electrons held in the core, so their levels are left out of the gap. The learned potential is poor for open 4f shells, so it melted Y in place of Tb, and only the DFT relaxation tells the two apart. There Tb is trivalent, with its 4f electrons held in the core, so their levels are left out of the gap.", "check_against_measurements": "This method missed its check: for six elements, differences between mean shifts were 0.32 V off, where 0.25 was allowed and predicting no change gives 0.44. That supports a large change's direction, and not its size. The other quantities are unchecked. No measured shift was compared for Pr. No measured shift was compared for Tb.", "limits": "There is no silicon channel, gate metal or fixed charge, and the layer was put at the interface by hand. The potentials have no explicit long-range electrostatics. PET-MAD's energies favour large dipoles more than r²SCAN's do, so it probably exaggerates differences between layers. The slab's free faces can set its gap. The melt's height is fixed by an assumed volume for each oxide, which the added thickness mostly repeats.", "note": "This is one small glass. Its step scatters from glass to glass by 0.6 to 1.2 V, depending on the layer, so only the mean of many is a prediction. A state's shares are as our DFT code divides it among the atoms, and another division would give other shares.", "caution": "Some of these results are doubtful; see the notes after them.", "zero_of_the_shifts": "The blank only adds HfO₂ to HfO₂, which should shift nothing, yet its vacuum step lies 0.26 ± 0.05 V from that of the stack with no layer, for an unknown cause. So the zero of these shifts is unsure by about that much, and those from the blank were mostly more negative than the measured ones.", "threshold_shift_of_all_cells_V": {"mean": -0.464, "standard_error": 0.074, "cells": 128, "mean_from_the_stack_with_no_layer": -0.199}, "r2SCAN": {"vacuum_step_hafnia_less_silica_eV": -0.662, "slab_gap_eV": 4.252, "highest_filled_state_shares": {"O": 0.96, "Si": 0.0, "Hf": 0.04, "Tb": 0.0, "Pr": 0.0}, "lowest_empty_state_shares": {"O": 0.44, "Si": 0.0, "Hf": 0.54, "Tb": 0.01, "Pr": 0.01}, "threshold_shift_V": -1.028, "largest_force_left_eV_per_angstrom": 0.079, "dopants": {"Pr": {"effective_coordination_number": 5.97, "oxygen_bond_angstrom": 2.46, "share_of_its_oxygens_on_Si": 0.82, "share_of_its_oxygens_on_Hf": 0.18}, "Tb": {"effective_coordination_number": 5.35, "oxygen_bond_angstrom": 2.27, "share_of_its_oxygens_on_Si": 0.52, "share_of_its_oxygens_on_Hf": 0.56}}, "Si_O_Si_bridges": 40, "oxygens_on_one_Si": 16, "O_O_bonds": 0}, "structure_from_the_learned_potentials": {"cell_angstrom": [10.5, 10.5, 29.0], "elements": "O O O O O O O O O Si O O Si Si O Si Si Si O O O O O O O Si O O O O O Si O O O O O O O O O O Si Si Si O Si O O O Si O O O Si Si O O Si Si Si O Si O Si Si O O Si O Si Si O Hf O O O O O O O Hf Hf O O O Hf Hf O Hf O O O Hf Hf O Hf O O O Hf O O O O O O Hf O O O O Hf O O Hf O Hf Hf O O O O Hf O Hf O O O O O Hf O Hf Hf O Hf Hf O Hf O Hf O O Tb O O Tb O O O O Tb O O O O Tb O O Tb Pr Pr Tb", "tags": "10010001001010111010110111011000110111100011001000000010111011111011000022212112122111212112221111111212121121222111112212211211122222122122212211111111111111111111", "positions_angstrom": [[0.815, 0.409, 9.975], [7.977, 2.748, 6.747], [0.426, 9.484, 7.329], [0.889, 2.744, 12.116], [2.584, 2.646, 5.619], [4.185, 0.449, 6.08], [9.515, 9.741, 5.142], [1.606, 5.846, 9.718], [2.039, 4.202, 7.645], [7.746, 1.691, 7.942], [6.892, 9.344, 14.617], [6.371, 1.012, 7.485], [2.274, 0.813, 9.362], [0.568, 9.525, 5.702], [7.986, 1.886, 16.129], [5.241, 4.791, 9.516], [1.577, 6.825, 11.001], [9.56, 9.828, 8.117], [5.47, 0.464, 10.08], [1.297, 8.131, 5.205], [8.617, 6.083, 10.037], [2.789, 0.925, 12.845], [8.597, 4.931, 5.505], [8.599, 7.21, 12.504], [7.498, 2.102, 9.517], [2.423, 2.228, 11.969], [0.085, 3.268, 6.117], [8.965, 4.501, 12.153], [5.36, 5.735, 10.818], [8.351, 9.051, 7.361], [9.152, 0.88, 7.947], [5.559, 10.349, 6.738], [3.365, 3.431, 12.712], [1.138, 8.35, 10.748], [2.138, 6.81, 7.381], [3.171, 9.984, 9.51], [9.461, 9.285, 9.627], [9.578, 2.853, 14.258], [0.356, 6.132, 11.86], [9.245, 4.48, 8.089], [2.243, 1.184, 7.771], [7.773, 6.522, 7.456], [9.126, 6.015, 11.593], [3.338, 3.575, 14.346], [9.147, 3.828, 6.581], [1.614, 5.299, 5.322], [9.114, 1.527, 15.032], [8.038, 7.598, 5.12], [1.598, 0.23, 5.369], [6.657, 4.666, 8.716], [1.607, 3.85, 6.127], [4.051, 5.562, 8.639], [10.165, 6.702, 6.485], [6.602, 9.758, 5.598], [6.055, 1.956, 10.38], [1.216, 6.734, 6.046], [2.751, 2.007, 10.368], [1.804, 3.385, 14.892], [4.74, 9.608, 9.524], [2.69, 1.112, 6.202], [6.994, 3.095, 16.624], [3.663, 5.06, 14.899], [0.131, 9.605, 10.718], [4.958, 8.355, 10.526], [4.688, 7.059, 11.531], [8.066, 5.465, 8.637], [5.088, 3.208, 9.951], [6.554, 1.93, 11.911], [8.619, 6.443, 6.083], [5.19, 9.317, 7.97], [2.451, 5.576, 8.393], [8.099, 9.102, 5.749], [5.524, 3.971, 22.063], [4.054, 7.472, 23.451], [2.758, 2.225, 23.826], [2.458, 6.923, 17.221], [5.2, 9.221, 23.876], [5.117, 7.445, 16.197], [6.865, 2.112, 20.167], [8.053, 3.973, 21.873], [4.021, 1.259, 19.117], [6.64, 5.721, 22.354], [1.389, 2.224, 22.351], [1.467, 2.293, 20.153], [6.575, 5.606, 20.257], [9.322, 5.328, 19.741], [1.391, 9.223, 22.348], [9.318, 7.458, 19.953], [10.452, 2.221, 23.877], [2.112, 0.494, 19.389], [7.725, 7.48, 18.646], [2.759, 9.226, 23.823], [2.757, 5.728, 23.824], [4.054, 0.471, 23.453], [7.778, 3.948, 19.712], [4.147, 7.281, 19.201], [0.526, 4.037, 19.558], [2.245, 1.203, 17.2], [9.417, 2.718, 19.698], [4.069, 2.332, 15.139], [3.668, 8.738, 16.57], [2.804, 7.473, 21.866], [7.756, 4.106, 17.679], [5.198, 5.721, 23.876], [0.506, 4.563, 17.667], [8.008, 5.724, 23.83], [5.272, 9.598, 17.738], [5.924, 0.486, 19.064], [0.274, 3.974, 22.064], [6.262, 9.33, 20.292], [0.275, 7.474, 22.063], [10.452, 9.223, 23.876], [9.304, 7.473, 23.456], [2.391, 9.298, 18.105], [0.381, 5.782, 15.316], [2.036, 5.192, 16.432], [9.351, 8.559, 16.134], [0.368, 9.485, 17.032], [4.052, 3.971, 23.454], [8.054, 0.473, 21.871], [0.093, 7.702, 18.393], [8.01, 2.225, 23.831], [8.055, 7.472, 21.872], [3.848, 2.326, 17.306], [1.396, 5.814, 20.18], [6.641, 2.223, 22.356], [1.664, 9.202, 20.328], [3.179, 4.058, 17.671], [1.733, 9.178, 15.623], [2.803, 0.474, 21.867], [5.526, 0.473, 22.064], [9.306, 0.472, 23.455], [0.275, 0.473, 22.06], [1.389, 5.725, 22.35], [2.2, 7.515, 19.294], [5.2, 2.222, 23.881], [6.642, 9.223, 22.353], [9.029, 0.636, 19.818], [5.528, 7.472, 22.063], [9.304, 3.972, 23.458], [8.009, 9.226, 23.829], [5.945, 7.441, 19.734], [2.801, 3.973, 21.869], [10.451, 5.723, 23.878], [5.82, 6.013, 14.751], [9.358, 9.293, 20.431], [5.904, 2.177, 17.502], [0.299, 4.461, 13.569], [7.678, 6.632, 15.671], [6.342, 3.895, 15.418], [3.044, 6.823, 11.657], [8.356, 0.736, 13.802], [9.342, 6.134, 16.852], [9.988, 10.042, 12.113], [10.321, 0.592, 15.611], [0.156, 0.316, 18.621], [4.098, 10.179, 15.248], [7.045, 8.606, 16.643], [5.306, 7.18, 12.974], [7.802, 0.127, 18.391], [8.859, 8.887, 13.853], [9.049, 2.031, 11.915], [5.726, 0.634, 13.946], [2.123, 0.743, 14.934]]}, "structure_after_r2SCAN": {"cell_angstrom": [10.5, 10.5, 29.0], "elements": "O O O O O O O O O Si O O Si Si O Si Si Si O O O O O O O Si O O O O O Si O O O O O O O O O O Si Si Si O Si O O O Si O O O Si Si O O Si Si Si O Si O Si Si O O Si O Si Si O Hf O O O O O O O Hf Hf O O O Hf Hf O Hf O O O Hf Hf O Hf O O O Hf O O O O O O Hf O O O O Hf O O Hf O Hf Hf O O O O Hf O Hf O O O O O Hf O Hf Hf O Hf Hf O Hf O Hf O O Tb O O Tb O O O O Tb O O O O Tb O O Tb Pr Pr Tb", "tags": "10010001001010111010110111011000110111100011001000000010111011111011000022212112122111212112221111111212121121222111112212211211122222122122212211111111111111111111", "positions_angstrom": [[0.786, 0.412, 9.892], [7.977, 2.748, 6.747], [0.426, 9.484, 7.329], [0.734, 2.876, 11.841], [2.584, 2.646, 5.619], [4.185, 0.449, 6.08], [9.515, 9.741, 5.142], [1.587, 5.912, 9.692], [2.039, 4.202, 7.645], [7.746, 1.691, 7.942], [6.839, 9.418, 14.487], [6.371, 1.012, 7.485], [2.257, 0.799, 9.334], [0.568, 9.525, 5.702], [8.275, 1.993, 16.235], [5.226, 4.766, 9.493], [1.539, 6.887, 10.982], [9.56, 9.828, 8.117], [5.46, 0.434, 10.069], [1.297, 8.131, 5.205], [8.593, 6.134, 10.005], [2.506, 0.956, 12.642], [8.597, 4.931, 5.505], [8.578, 7.366, 12.415], [7.478, 2.091, 9.523], [2.24, 2.291, 11.792], [0.085, 3.268, 6.117], [8.837, 4.627, 12.167], [5.312, 5.67, 10.821], [8.351, 9.051, 7.361], [9.152, 0.88, 7.947], [5.559, 10.349, 6.738], [3.191, 3.471, 12.534], [1.1, 8.43, 10.845], [2.138, 6.81, 7.381], [3.155, 9.972, 9.509], [9.453, 9.258, 9.616], [9.632, 2.846, 14.124], [0.293, 6.184, 11.791], [9.245, 4.48, 8.089], [2.243, 1.184, 7.771], [7.773, 6.522, 7.456], [9.064, 6.118, 11.567], [3.198, 3.558, 14.164], [9.147, 3.828, 6.581], [1.614, 5.299, 5.322], [9.13, 1.569, 14.942], [8.038, 7.598, 5.12], [1.598, 0.23, 5.369], [6.657, 4.666, 8.716], [1.607, 3.85, 6.127], [4.051, 5.562, 8.639], [10.165, 6.702, 6.485], [6.602, 9.758, 5.598], [6.001, 1.94, 10.344], [1.216, 6.734, 6.046], [2.708, 2.058, 10.241], [1.696, 3.38, 14.759], [4.72, 9.588, 9.514], [2.69, 1.112, 6.202], [6.915, 2.89, 16.409], [3.6, 5.012, 14.729], [0.086, 9.678, 10.708], [4.934, 8.301, 10.464], [4.656, 7.027, 11.489], [8.066, 5.465, 8.637], [5.049, 3.172, 9.853], [6.439, 1.983, 11.886], [8.619, 6.443, 6.083], [5.19, 9.317, 7.97], [2.451, 5.576, 8.393], [8.099, 9.102, 5.749], [5.265, 4.034, 21.835], [3.796, 7.535, 23.222], [2.5, 2.288, 23.597], [2.325, 6.867, 17.122], [4.942, 9.284, 23.648], [4.964, 7.321, 15.91], [6.512, 2.185, 19.9], [7.795, 4.036, 21.645], [3.883, 1.157, 18.834], [6.382, 5.784, 22.126], [1.131, 2.288, 22.122], [1.215, 2.289, 19.925], [6.387, 5.719, 20.017], [9.073, 5.348, 19.31], [1.133, 9.286, 22.12], [9.099, 7.487, 19.775], [10.194, 2.284, 23.649], [1.939, 0.518, 19.156], [7.605, 7.535, 18.437], [2.501, 9.289, 23.595], [2.499, 5.791, 23.596], [3.796, 0.534, 23.225], [7.471, 4.008, 19.5], [3.902, 7.128, 19.152], [0.255, 4.043, 19.387], [2.038, 1.229, 16.988], [9.137, 2.756, 19.52], [3.91, 2.281, 14.892], [3.551, 8.624, 16.408], [2.546, 7.536, 21.638], [7.219, 4.036, 17.51], [4.94, 5.784, 23.648], [0.466, 4.472, 17.5], [7.75, 5.787, 23.601], [5.194, 9.199, 17.771], [5.801, 0.446, 18.87], [0.015, 4.037, 21.836], [6.105, 9.371, 20.113], [0.016, 7.537, 21.835], [10.194, 9.286, 23.648], [9.046, 7.536, 23.228], [2.273, 9.275, 17.916], [0.362, 5.801, 15.211], [1.994, 5.133, 16.314], [9.249, 8.45, 15.953], [0.28, 9.386, 16.845], [3.794, 4.034, 23.226], [7.796, 0.536, 21.643], [-0.054, 7.727, 18.229], [7.752, 2.288, 23.602], [7.797, 7.535, 21.643], [3.734, 2.188, 17.038], [1.086, 5.854, 19.991], [6.383, 2.286, 22.128], [1.462, 9.273, 20.112], [3.258, 3.976, 17.404], [1.662, 9.055, 15.431], [2.545, 0.537, 21.639], [5.268, 0.536, 21.835], [9.048, 0.535, 23.226], [0.017, 0.536, 21.831], [1.131, 5.788, 22.122], [2.006, 7.529, 19.181], [4.942, 2.285, 23.652], [6.384, 9.286, 22.125], [8.937, 0.649, 19.595], [5.27, 7.535, 21.834], [9.046, 4.036, 23.229], [7.751, 9.289, 23.6], [5.719, 7.56, 19.396], [2.543, 4.036, 21.641], [10.193, 5.786, 23.65], [5.78, 5.801, 14.56], [9.212, 9.32, 20.261], [5.805, 1.783, 17.011], [0.268, 4.536, 13.444], [7.547, 6.435, 15.604], [6.373, 3.425, 14.999], [3.009, 6.844, 11.631], [8.193, 0.904, 13.771], [9.316, 6.146, 16.758], [9.906, 10.25, 12.038], [10.241, 0.433, 15.313], [-0.003, 0.285, 18.353], [4.04, 10.232, 15.312], [6.894, 8.437, 16.397], [5.306, 7.134, 12.916], [7.665, 0.138, 18.237], [8.825, 9.071, 13.755], [8.928, 2.158, 11.888], [5.75, 0.879, 14.003], [2.035, 0.642, 14.741]]}, "notes_on_the_results": {"known_limit": "Where our DFT code holds a lanthanide's 4f shell in the core, it uses pslibrary's PAW files with an added f projector. That projector was set by agreement with VASP, so a repeat in VASP isn't wholly independent. "}, "run_times": ["melt and quench of 2 cells with the learned potential PET-MAD, 64 runs (164 atoms): 2,642 to 5,636 s each on 4 vCPUs (AMD EPYC, Intel Xeon).", "r²SCAN relaxation in our DFT code, 128 runs (164 atoms): 145 to 1,518 s each on 16 vCPUs (AMD EPYC, Intel Xeon).", "HSE06 single point in our DFT code, 4 runs (164 atoms): 459 to 726 s each on 16 vCPUs (AMD EPYC)."]}